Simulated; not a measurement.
{"fragment": "SiH2OC(CF3)(CHC(CF3)(O))", "formula": "SiC5H3O2F6", "face": "Rh(111)", "about": "Part of a network of reactions for the thermal atomic layer deposition of Rh on itself. The slab was cut from the crystal at rev-vdW-DF2's lattice (a = 3.811 Å), and is 6.6 Å thick, with its lowest 50% of atoms held. In rev-vdW-DF2's tests of this slab with Cl, CO and an adatom, a finer k-mesh than the energies' moved an energy of adsorption by up to 0.01 eV (0.6%), a wider cell (where the site was the same) by 0.04 eV (2.1%), and more held layers by 0.06 eV (3.0%), where the percentages are of those energies' mean size. The clean slab has no moment in rev-vdW-DF2, but r²SCAN+rVV10 has a magnetic state that is 3 meV an atom lower, which isn't used.", "method": "Plane-wave PAW DFT. rev-vdW-DF2 made the structures and vibrations, from starts that learned potentials proposed, and r²SCAN+rVV10, optB88-vdW and RPBE are single points on those structures. optB88-vdW is close kin to rev-vdW-DF2, so their agreement shows little, and RPBE has no dispersion, so it binds large fragments too weakly. A star marks what is adsorbed. Each fragment is alone in its cell on a clean face, where a film that grows is crowded and rough. Energies are electronic, with no zero-point energy unless they say so. The slab is Rh100, with its lowest 50 atoms held, in a cell of 1.57 nm² by 25 Å, with a dipole correction. Its k-mesh is 2×2 shifted for structures and 3×3 for energies, which are extrapolated from a Gaussian smearing of 0.2 eV. Each energy had a search for lower electronic states. rev-vdW-DF2's also tested for a magnet, and the other methods have spin only where it found one. Free molecules and solids were relaxed in rev-vdW-DF2 too, in cells and meshes of their own, and each method has one cutoff for them and the slab. Atoms count as bonded within 1.22 times the sum of their covalent radii plus 0.1 Å, and hollows of different stacking aren't told apart. Wavenumbers are with the slab held still, so by the reduced mass the stretch of a bond to one of its atoms is too low, by up to about half where that atom is much the lighter.", "search": "The learned potential PET-MAD relaxed 112 starts, which were made by docking it at random sites. It then tried 96 changes to the lowest. Another learned potential relaxed 144 more starts. DFT relaxed 5 of the proposed structures.", "known_errors": ["Against 9 binding energies of H, O and small molecules on Ru, Rh and Ir, derived from measurements, the mean absolute error was 0.33 eV (29% of the mean size) in rev-vdW-DF2, 0.49 (43%) in r²SCAN+rVV10, 0.33 (29%) in optB88-vdW and 0.29 (25%) in RPBE. In rev-vdW-DF2, all of them were too strong. RPBE's error is mostly that of NH₃ and two alkanes, which it binds too weakly or not at all. In rev-vdW-DF2, 7 differences between them of over 0.2 eV (0.61 on average) were 25% off, and 100% had the right sign. So rev-vdW-DF2 missed our pass mark (0.2 eV and 25%, with differences under 50% off and 85% right in sign). Trends between faces are barely tested. No measured case had a halogen, a precursor or a large ligand, or was on Mo or a compound.", "A random 75 early fragments were searched again, about three times as hard and from another seed. In rev-vdW-DF2 that found a state over 0.1 eV lower (3% of a mean formation energy) in 6 of them, by at most 0.8 eV. The larger ones among them had had about 50 to 65 starts on PET-MAD, where later ones have 112."], "first_starts_that_became_something_else_on_PET-MAD": {"SiHOC(CF3)(CHC(CF3)(O))* + H*": 85, "cyclo[C(CF3)CHC(CF3)OSiHO]* + H*": 12, "SiOC(CF3)(CHC(CF3)(O))* + 2 H*": 5, "cyclo[C(CF3)(CHC(CF3)(O))OSiH2]*": 2, "others": 3}, "run_times": ["a search for a fragment's poses with the learned potential PET-MAD (117 atoms): 1,366 s on 16 vCPUs (AMD EPYC).", "relaxations with a learned potential, and not DFT (117 atoms): 29 s on one shared H100.", "rev-vdW-DF2 relaxation of a slab, 6 runs (100 to 117 atoms): 59 to 2,159 s each on 16 vCPUs (AMD EPYC, Intel Xeon).", "rev-vdW-DF2 single point on a slab, with a search for lower electronic states, 2 runs (100 atoms): 37 to 712 s each on 16 vCPUs (AMD EPYC).", "r²SCAN+rVV10 single point on a slab, with a search for lower electronic states (100 atoms): 352 s on 16 vCPUs (AMD EPYC).", "optB88-vdW single point on a slab, with a search for lower electronic states (100 atoms): 75 s on 16 vCPUs (AMD EPYC).", "RPBE single point on a slab, with a search for lower electronic states (100 atoms): 57 s on 16 vCPUs (AMD EPYC)."]}